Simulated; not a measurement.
{"material": "amorphous Si₀.₆Al₀.₄O₁.₈ on InAs", "family": "amorphous insulators on silicon, germanium and other cubic channels", "design": {"channel": "InAs", "host": "Si", "guest": "Al", "share": 0.4, "nitrogen": 0}, "what": "one periodic stack of amorphous Si₀.₆Al₀.₄O₁.₈ and InAs(001), with two interfaces", "formula": "Al26In48As40O129Si39", "method": "A stack is periodic, with two abrupt interfaces on InAs(001), and has no native oxide, interlayer, hydrogen or fixed charge. Both of the channel's faces end in In. The insulator has just enough extra anions to take the electrons of the faces' cut bonds. The insulator was melted and quenched between the faces by the learned potential PET-MAD, with every mass set to 25 u, under restraints that keep the channel whole, its back bonds free of anions, the anions apart and the film unpolarised. Then r²SCAN relaxed it for up to about eight steps at one k-point, with the channel's inner planes held, and lined up the two sides by the potentials at their atoms. The insulator's edges are medians over 6 cells of the glass alone, which PET-MAD quenched and r²SCAN relaxed. They are from PBE0 with 1/ε∞ of exact exchange, in one snapshot of PET-MAD's zero-point and 300 K vibrations. The channel's edges are HSE06's at r²SCAN's lattice, with the valence edge raised as spin–orbit coupling raises r²SCAN's. The code is our DFT code, but for the channel's lattice and spin–orbit shift and the glass's ε∞, which are VASP's.", "check_against_measurements": {"summary": "This method failed its check, against internal photoemission from one group on 12 channels and photoemission from seven groups on silicon. Between channels, a change in the insulator's conduction edge over the channel's valence edge was 0.68 eV off (root mean square), where 0.5 was allowed and predicting no change gives 0.70. A change of insulator was 0.69 eV off for electrons, against 0.64, and 0.87 for holes, against 0.92. Without silica, both were about twice as far off as predicting no change. Against internal photoemission, the conduction edges of insulators other than silica lay 0.5 eV too low on silicon, on average, and 0.5 eV too high on germanium. Barriers for holes were 0.7 eV too high on average, and Al₂O₃'s and HfO₂'s on silicon 0.9 to 2.3 eV too high. Nine of the alloy channels weren't compared, SiGe among them. The channel's gap, which the barrier for electrons subtracts, is unchecked, as are the density, the permittivity and the bonds.", "properties": {}}, "caveats": ["The potential feels no long-range field, and it sets where the ions near the interface end up, and so the interface's dipole. Melting eight pairs again in r²SCAN moved their mean barriers by up to 0.7 eV, and the standard errors leave that out.", "A stack has a gap if r²SCAN gives it over 0.3 eV at its one k-point. The others are averaged in, and the mean is unsound if they are the majority.", "By our own rule, a cell is partly crystallised if its cations' strongest Bragg peak is over half a perfect crystal's. Glassy ones have 0.15 to 0.4 of it, and some lie between.", "The hybrid's gaps of these glasses can miss those of real films by about 2 eV either way. Silica's is 9.9 eV against a measured 8.9 (Afanas'ev and Stesmans, 2000)."], "this_stack": {"electron_barrier_ev": 5.675, "hole_barrier_ev": 2.799, "r2scan_gap_at_one_k_point_ev": 0.029}, "mean_of_all_stacks": {"electron_barrier_ev": 5.133, "hole_barrier_ev": 3.338, "percent_with_a_gap": 90.0}, "partly_crystallised": false, "strongest_bragg_peak_of_the_cations": 0.166, "mean_atom_of_the_channel_faces": {"bonds_to_insulator_anions": 2.438, "bonds_to_insulator_cations": 0.25, "bonds_along_the_face": 0.0, "share_with_under_four_bonds": 0.0}, "largest_force_left_ev_angstrom": 0.106, "quench_ps": 13.8, "structure_from_learned_potential": {"lattice_angstrom": [[12.219, 0.0, 0.0], [0.0, 12.219, 0.0], [0.0, 0.0, 36.064]], "sites_fractional": [["In", 0.025, 0.0298, 0.4177], ["In", 0.2459, 0.2388, 0.4163], ["In", 0.9876, 0.5093, 0.4141], ["In", 0.2471, 0.7558, 0.4296], ["In", 0.4863, 0.9824, 0.427], ["In", 0.7655, 0.2718, 0.4195], ["In", 0.5169, 0.5285, 0.4129], ["In", 0.7321, 0.7329, 0.4306], ["As", 0.1259, 0.3796, 0.379], ["As", 0.3861, 0.121, 0.381], ["As", 0.1411, 0.8846, 0.3812], ["As", 0.3733, 0.6532, 0.3799], ["As", 0.6325, 0.3819, 0.3776], ["As", 0.8817, 0.1368, 0.3788], ["As", 0.6305, 0.878, 0.3853], ["As", 0.8682, 0.6446, 0.3793], ["In", 0.0043, 0.2557, 0.3364], ["In", 0.2578, 0.0032, 0.3373], ["In", 0.0096, 0.7606, 0.3396], ["In", 0.259, 0.5096, 0.3405], ["In", 0.5054, 0.2548, 0.3385], ["In", 0.7526, 0.0025, 0.3403], ["In", 0.5094, 0.7629, 0.3387], ["In", 0.7571, 0.5076, 0.3373], ["As", 0.125, 0.125, 0.2965], ["As", 0.375, 0.375, 0.2965], ["As", 0.125, 0.625, 0.2965], ["As", 0.375, 0.875, 0.2965], ["As", 0.625, 0.125, 0.2965], ["As", 0.875, 0.375, 0.2965], ["As", 0.625, 0.625, 0.2965], ["As", 0.875, 0.875, 0.2965], ["In", 0.0, 0.0, 0.2541], ["In", 0.25, 0.25, 0.2541], ["In", 0.0, 0.5, 0.2541], ["In", 0.25, 0.75, 0.2541], ["In", 0.5, 0.0, 0.2541], ["In", 0.75, 0.25, 0.2541], ["In", 0.5, 0.5, 0.2541], ["In", 0.75, 0.75, 0.2541], ["As", 0.125, 0.375, 0.2118], ["As", 0.375, 0.125, 0.2118], ["As", 0.125, 0.875, 0.2118], ["As", 0.375, 0.625, 0.2118], ["As", 0.625, 0.375, 0.2118], ["As", 0.875, 0.125, 0.2118], ["As", 0.625, 0.875, 0.2118], ["As", 0.875, 0.625, 0.2118], ["In", 0.0, 0.25, 0.1694], ["In", 0.25, 0.0, 0.1694], ["In", 0.0, 0.75, 0.1694], ["In", 0.25, 0.5, 0.1694], ["In", 0.5, 0.25, 0.1694], ["In", 0.75, 0.0, 0.1694], ["In", 0.5, 0.75, 0.1694], ["In", 0.75, 0.5, 0.1694], ["As", 0.125, 0.125, 0.1271], ["As", 0.375, 0.375, 0.1271], ["As", 0.125, 0.625, 0.1271], ["As", 0.375, 0.875, 0.1271], ["As", 0.625, 0.125, 0.1271], ["As", 0.875, 0.375, 0.1271], ["As", 0.625, 0.625, 0.1271], ["As", 0.875, 0.875, 0.1271], ["In", 0.0017, 0.9947, 0.0852], ["In", 0.2633, 0.2406, 0.0858], ["In", 0.9876, 0.5128, 0.0834], ["In", 0.2483, 0.75, 0.0841], ["In", 0.5021, 0.998, 0.0833], ["In", 0.7486, 0.251, 0.0861], ["In", 0.4916, 0.5059, 0.0866], ["In", 0.7404, 0.7617, 0.0819], ["As", 0.1359, 0.3832, 0.0493], ["As", 0.3864, 0.1295, 0.0413], ["As", 0.1189, 0.8725, 0.0402], ["As", 0.3664, 0.6179, 0.0414], ["As", 0.633, 0.3925, 0.046], ["As", 0.8651, 0.1171, 0.0455], ["As", 0.6287, 0.8944, 0.0363], ["As", 0.8603, 0.6338, 0.0388], ["In", 0.0088, 0.2453, 0.0167], ["In", 0.2555, 0.9952, 0.0018], ["In", 0.961, 0.7857, 0.9968], ["In", 0.1976, 0.5258, 0.9994], ["In", 0.5105, 0.2919, 0.0002], ["In", 0.8037, 0.0314, 0.9816], ["In", 0.4934, 0.7559, 0.0046], ["In", 0.6951, 0.5346, 0.9944], ["Si", 0.0728, 0.3077, 0.8346], ["Si", 0.0965, 0.186, 0.4935], ["Si", 0.2995, 0.3298, 0.8224], ["Al", 0.4082, 0.2894, 0.6689], ["O", 0.4856, 0.176, 0.6976], ["Si", 0.4278, 0.4845, 0.5279], ["O", 0.8754, 0.3853, 0.4433], ["Si", 0.6311, 0.0687, 0.9133], ["O", 0.7765, 0.7332, 0.9137], ["Si", 0.0307, 0.8702, 0.9157], ["O", 0.5682, 0.8342, 0.7972], ["O", 0.5789, 0.5507, 0.8998], ["Si", 0.9303, 0.3889, 0.485], ["O", 0.0325, 0.7516, 0.9376], ["Al", 0.2535, 0.6766, 0.5355], ["O", 0.1733, 0.708, 0.8526], ["Si", 0.5143, 0.4411, 0.9205], ["O", 0.1585, 0.1343, 0.736], ["O", 0.2924, 0.7531, 0.4929], ["Si", 0.3368, 0.4277, 0.458], ["Si", 0.5026, 0.8585, 0.7591], ["O", 0.1126, 0.1344, 0.9865], ["Si", 0.5102, 0.6193, 0.7265], ["O", 0.4294, 0.2305, 0.9581], ["Si", 0.1256, 0.5629, 0.4793], ["O", 0.5861, 0.4407, 0.8282], ["O", 0.7519, 0.968, 0.6611], ["O", 0.9262, 0.0856, 0.7219], ["O", 0.9205, 0.8914, 0.8915], ["Al", 0.0862, 0.6092, 0.927], ["O", 0.1282, 0.9168, 0.7162], ["O", 0.6918, 0.6334, 0.8159], ["Al", 0.0603, 0.0534, 0.7149], ["O", 0.3372, 0.6047, 0.6618], ["O", 0.1347, 0.6167, 0.5184], ["Si", 0.4472, 0.2225, 0.7381], ["O", 0.3655, 0.1613, 0.8956], ["O", 0.5908, 0.1285, 0.8762], ["O", 0.759, 0.8371, 0.8508], ["O", 0.7198, 0.1398, 0.9396], ["O", 0.1276, 0.1495, 0.4498], ["Si", 0.9228, 0.4358, 0.9619], ["O", 0.3876, 0.4792, 0.9206], ["Si", 0.8974, 0.8758, 0.8468], ["O", 0.6193, 0.6211, 0.4412], ["O", 0.7892, 0.6339, 0.7483], ["Al", 0.8569, 0.3914, 0.7498], ["Al", 0.1996, 0.9494, 0.6742], ["O", 0.1104, 0.1376, 0.9099], ["O", 0.8266, 0.533, 0.9552], ["O", 0.8446, 0.1748, 0.8757], ["O", 0.8193, 0.7742, 0.4753], ["Al", 0.3173, 0.4377, 0.7426], ["O", 0.8532, 0.4104, 0.5199], ["O", 0.8274, 0.1699, 0.6621], ["O", 0.2085, 0.6562, 0.9619], ["Si", 0.621, 0.5542, 0.5743], ["O", 0.7029, 0.9082, 0.5695], ["O", 0.4325, 0.4887, 0.4807], ["O", 0.2281, 0.0288, 0.7954], ["O", 0.5182, 0.0451, 0.9368], ["Si", 0.8038, 0.8365, 0.661], ["O", 0.1227, 0.638, 0.4417], ["O", 0.3039, 0.4243, 0.8555], ["O", 0.6542, 0.0932, 0.5311], ["O", 0.534, 0.2829, 0.7636], ["Al", 0.6559, 0.5315, 0.8544], ["O", 0.4083, 0.9248, 0.5239], ["O", 0.7548, 0.4441, 0.7768], ["O", 0.0417, 0.0829, 0.5136], ["O", 0.5511, 0.4924, 0.5408], ["O", 0.0078, 0.4976, 0.475], ["O", 0.0058, 0.2075, 0.8166], ["O", 0.9729, 0.7607, 0.7401], ["Si", 0.3315, 0.2549, 0.512], ["Si", 0.8239, 0.1592, 0.7081], ["O", 0.186, 0.5426, 0.9018], ["Al", 0.654, 0.7847, 0.5909], ["Si", 0.8419, 0.7581, 0.7423], ["O", 0.3693, 0.3635, 0.5336], ["O", 0.701, 0.1962, 0.4615], ["O", 0.6963, 0.9526, 0.9085], ["O", 0.3326, 0.2938, 0.4667], ["Si", 0.4039, 0.1156, 0.9385], ["O", 0.2307, 0.3382, 0.92], ["Si", 0.2707, 0.903, 0.7971], ["O", 0.9618, 0.8969, 0.4412], ["Al", 0.5557, 0.6745, 0.9271], ["O", 0.3751, 0.8863, 0.7708], ["O", 0.1943, 0.9406, 0.503], ["O", 0.8345, 0.2814, 0.724], ["O", 0.9806, 0.4534, 0.7518], ["O", 0.5833, 0.7746, 0.8937], ["O", 0.207, 0.7092, 0.7108], ["O", 0.331, 0.8341, 0.9831], ["O", 0.2916, 0.7872, 0.9094], ["Si", 0.0779, 0.9591, 0.5254], ["O", 0.3677, 0.3202, 0.7183], ["O", 0.383, 0.5702, 0.7326], ["Si", 0.2463, 0.1342, 0.7685], ["O", 0.2027, 0.2255, 0.5165], ["Si", 0.0359, 0.5047, 0.7882], ["Si", 0.704, 0.8269, 0.8946], ["O", 0.2137, 0.4887, 0.7143], ["O", 0.8467, 0.8782, 0.9724], ["Al", 0.468, 0.5442, 0.6495], ["Al", 0.5017, 0.367, 0.801], ["O", 0.5126, 0.8053, 0.5926], ["O", 0.9289, 0.1315, 0.9502], ["O", 0.622, 0.6701, 0.9709], ["Si", 0.8374, 0.4043, 0.5672], ["O", 0.297, 0.8771, 0.8405], ["Al", 0.091, 0.7234, 0.814], ["O", 0.4447, 0.405, 0.6492], ["O", 0.0022, 0.3649, 0.8663], ["Si", 0.7068, 0.5653, 0.7747], ["Si", 0.3092, 0.743, 0.9509], ["O", 0.7119, 0.1041, 0.6032], ["Si", 0.2024, 0.8804, 0.5913], ["O", 0.374, 0.1257, 0.7549], ["Si", 0.2258, 0.8131, 0.8717], ["O", 0.1254, 0.8908, 0.8853], ["Al", 0.2226, 0.2149, 0.8975], ["O", 0.3467, 0.9062, 0.451], ["Al", 0.485, 0.2246, 0.8732], ["O", 0.9324, 0.8465, 0.653], ["Si", 0.2743, 0.601, 0.7007], ["Si", 0.0586, 0.0939, 0.9479], ["O", 0.9081, 0.3769, 0.001], ["Al", 0.699, 0.076, 0.485], ["O", 0.9128, 0.0307, 0.6133], ["O", 0.3001, 0.0471, 0.9505], ["O", 0.786, 0.517, 0.8754], ["Al", 0.4367, 0.9106, 0.5789], ["Si", 0.8881, 0.8862, 0.4787], ["O", 0.5447, 0.5632, 0.6095], ["O", 0.6719, 0.6692, 0.5626], ["Al", 0.502, 0.0499, 0.5211], ["Si", 0.8044, 0.0709, 0.6339], ["Al", 0.1133, 0.7851, 0.7366], ["O", 0.9044, 0.9923, 0.827], ["O", 0.2274, 0.7695, 0.5696], ["O", 0.0543, 0.96, 0.9482], ["Si", 0.3137, 0.8855, 0.4952], ["O", 0.3508, 0.5788, 0.5424], ["Si", 0.2729, 0.4473, 0.8991], ["O", 0.5656, 0.4322, 0.9624], ["O", 0.4984, 0.7469, 0.7346], ["O", 0.7316, 0.7724, 0.6318], ["O", 0.5575, 0.9467, 0.7323], ["Al", 0.0111, 0.9533, 0.6364], ["O", 0.041, 0.5079, 0.962], ["O", 0.5389, 0.0158, 0.6585], ["O", 0.9784, 0.8813, 0.5128], ["O", 0.3625, 0.4154, 0.7892], ["O", 0.114, 0.4044, 0.806], ["O", 0.3315, 0.9932, 0.6792], ["O", 0.4284, 0.6845, 0.9491], ["O", 0.7927, 0.8239, 0.7772], ["O", 0.0096, 0.285, 0.4908], ["O", 0.785, 0.8006, 0.7039], ["Si", 0.4261, 0.0765, 0.6669], ["O", 0.1028, 0.9462, 0.5691], ["Al", 0.6942, 0.7852, 0.8083], ["O", 0.8904, 0.348, 0.93], ["O", 0.2468, 0.2538, 0.788], ["O", 0.3647, 0.4279, 0.4147], ["Al", 0.9181, 0.1243, 0.8405], ["O", 0.4243, 0.268, 0.8311], ["O", 0.81, 0.9922, 0.4807], ["O", 0.9435, 0.5319, 0.8189], ["Al", 0.8453, 0.2145, 0.9208], ["O", 0.1473, 0.8773, 0.6327], ["O", 0.4086, 0.1532, 0.5149], ["O", 0.5372, 0.3368, 0.896], ["O", 0.1931, 0.258, 0.8507], ["O", 0.1673, 0.8208, 0.784], ["Al", 0.6322, 0.0046, 0.6963], ["O", 0.5195, 0.0278, 0.5713], ["O", 0.5624, 0.0179, 0.4758], ["O", 0.311, 0.9517, 0.5946], ["O", 0.5507, 0.5882, 0.6865], ["Si", 0.6569, 0.0288, 0.5717], ["Al", 0.9295, 0.4863, 0.8634], ["O", 0.9669, 0.5842, 0.8979], ["O", 0.2174, 0.4688, 0.4707], ["O", 0.0874, 0.0443, 0.6658], ["O", 0.5829, 0.5592, 0.7586], ["O", 0.1038, 0.616, 0.7824], ["O", 0.3742, 0.1747, 0.6424], ["O", 0.9676, 0.7817, 0.8286], ["Al", 0.8311, 0.6056, 0.9125], ["O", 0.7271, 0.4674, 0.5766], ["O", 0.7082, 0.1054, 0.7176]]}, "structure_after_r2scan": {"lattice_angstrom": [[12.219, 0.0, 0.0], [0.0, 12.219, 0.0], [0.0, 0.0, 36.064]], "sites_fractional": [["In", 0.0187, 0.019, 0.4206], ["In", 0.2346, 0.2237, 0.4178], ["In", 0.9851, 0.5008, 0.4151], ["In", 0.236, 0.7497, 0.4313], ["In", 0.4779, 0.9731, 0.4285], ["In", 0.7574, 0.2628, 0.4202], ["In", 0.512, 0.524, 0.4185], ["In", 0.7309, 0.7251, 0.4352], ["As", 0.1216, 0.3711, 0.3801], ["As", 0.382, 0.1146, 0.3821], ["As", 0.1345, 0.8778, 0.3814], ["As", 0.3694, 0.6482, 0.3826], ["As", 0.627, 0.3804, 0.3798], ["As", 0.8775, 0.127, 0.3805], ["As", 0.628, 0.8702, 0.3876], ["As", 0.864, 0.639, 0.3814], ["In", 0.9979, 0.2491, 0.3374], ["In", 0.2535, 0.9988, 0.338], ["In", 0.0035, 0.7544, 0.34], ["In", 0.2568, 0.5047, 0.3423], ["In", 0.5013, 0.2523, 0.3398], ["In", 0.7468, 0.9963, 0.3412], ["In", 0.5051, 0.7582, 0.3402], ["In", 0.7531, 0.5034, 0.3385], ["As", 0.125, 0.125, 0.2965], ["As", 0.375, 0.375, 0.2965], ["As", 0.125, 0.625, 0.2965], ["As", 0.375, 0.875, 0.2965], ["As", 0.625, 0.125, 0.2965], ["As", 0.875, 0.375, 0.2965], ["As", 0.625, 0.625, 0.2965], ["As", 0.875, 0.875, 0.2965], ["In", 0.0, 0.0, 0.2541], ["In", 0.25, 0.25, 0.2541], ["In", 0.0, 0.5, 0.2541], ["In", 0.25, 0.75, 0.2541], ["In", 0.5, 0.0, 0.2541], ["In", 0.75, 0.25, 0.2541], ["In", 0.5, 0.5, 0.2541], ["In", 0.75, 0.75, 0.2541], ["As", 0.125, 0.375, 0.2118], ["As", 0.375, 0.125, 0.2118], ["As", 0.125, 0.875, 0.2118], ["As", 0.375, 0.625, 0.2118], ["As", 0.625, 0.375, 0.2118], ["As", 0.875, 0.125, 0.2118], ["As", 0.625, 0.875, 0.2118], ["As", 0.875, 0.625, 0.2118], ["In", 0.0, 0.25, 0.1694], ["In", 0.25, 0.0, 0.1694], ["In", 0.0, 0.75, 0.1694], ["In", 0.25, 0.5, 0.1694], ["In", 0.5, 0.25, 0.1694], ["In", 0.75, 0.0, 0.1694], ["In", 0.5, 0.75, 0.1694], ["In", 0.75, 0.5, 0.1694], ["As", 0.125, 0.125, 0.1271], ["As", 0.375, 0.375, 0.1271], ["As", 0.125, 0.625, 0.1271], ["As", 0.375, 0.875, 0.1271], ["As", 0.625, 0.125, 0.1271], ["As", 0.875, 0.375, 0.1271], ["As", 0.625, 0.625, 0.1271], ["As", 0.875, 0.875, 0.1271], ["In", 0.005, 0.9908, 0.0845], ["In", 0.2643, 0.2391, 0.0856], ["In", 0.9918, 0.5076, 0.082], ["In", 0.2526, 0.7442, 0.0829], ["In", 0.5041, 0.9957, 0.0832], ["In", 0.7517, 0.2484, 0.0858], ["In", 0.494, 0.5033, 0.0857], ["In", 0.7445, 0.7592, 0.0803], ["As", 0.1381, 0.3758, 0.0467], ["As", 0.3883, 0.128, 0.0412], ["As", 0.1229, 0.8666, 0.0399], ["As", 0.3661, 0.6082, 0.0397], ["As", 0.6365, 0.3891, 0.0458], ["As", 0.8634, 0.11, 0.0457], ["As", 0.629, 0.8911, 0.0346], ["As", 0.864, 0.6276, 0.0372], ["In", 0.0074, 0.2356, 0.0155], ["In", 0.2586, 0.9899, 0.0022], ["In", 0.9703, 0.7775, 0.9948], ["In", 0.2012, 0.5093, 0.9937], ["In", 0.5162, 0.2875, 0.9993], ["In", 0.7993, 0.0205, 0.9821], ["In", 0.4934, 0.7471, 0.0031], ["In", 0.6976, 0.528, 0.993], ["Si", 0.0736, 0.2907, 0.8347], ["Si", 0.0943, 0.1733, 0.4977], ["Si", 0.2986, 0.312, 0.8212], ["Al", 0.4115, 0.2647, 0.668], ["O", 0.4898, 0.154, 0.6969], ["Si", 0.4323, 0.4696, 0.5254], ["O", 0.8753, 0.3699, 0.4436], ["Si", 0.6338, 0.0538, 0.912], ["O", 0.7783, 0.7206, 0.9126], ["Si", 0.0308, 0.8601, 0.9132], ["O", 0.57, 0.8119, 0.7952], ["O", 0.581, 0.5363, 0.8982], ["Si", 0.9277, 0.3727, 0.4851], ["O", 0.0328, 0.7412, 0.935], ["Al", 0.2555, 0.6593, 0.5343], ["O", 0.1679, 0.6982, 0.8544], ["Si", 0.5183, 0.4267, 0.9189], ["O", 0.162, 0.1181, 0.7333], ["O", 0.2874, 0.7427, 0.4929], ["Si", 0.3351, 0.4098, 0.4565], ["Si", 0.5044, 0.8375, 0.7571], ["O", 0.112, 0.1156, 0.988], ["Si", 0.5113, 0.599, 0.724], ["O", 0.4336, 0.2167, 0.9593], ["Si", 0.1253, 0.5446, 0.4798], ["O", 0.5863, 0.4221, 0.8271], ["O", 0.7597, 0.9507, 0.6594], ["O", 0.9322, 0.0617, 0.7179], ["O", 0.9202, 0.8796, 0.8894], ["Al", 0.087, 0.5992, 0.9241], ["O", 0.1333, 0.9002, 0.7154], ["O", 0.6949, 0.6139, 0.8133], ["Al", 0.0672, 0.0361, 0.7105], ["O", 0.3341, 0.5804, 0.6605], ["O", 0.137, 0.5968, 0.5191], ["Si", 0.4505, 0.201, 0.7372], ["O", 0.3691, 0.1496, 0.8958], ["O", 0.5933, 0.1125, 0.8748], ["O", 0.7593, 0.8201, 0.8488], ["O", 0.7211, 0.1257, 0.9389], ["O", 0.1214, 0.1357, 0.4542], ["Si", 0.9237, 0.4261, 0.9608], ["O", 0.3909, 0.4622, 0.9197], ["Si", 0.8964, 0.8611, 0.8446], ["O", 0.6154, 0.6169, 0.447], ["O", 0.7924, 0.616, 0.7457], ["Al", 0.8626, 0.3724, 0.7483], ["Al", 0.2073, 0.9256, 0.6735], ["O", 0.112, 0.1257, 0.9117], ["O", 0.8279, 0.523, 0.9537], ["O", 0.8483, 0.1567, 0.8762], ["O", 0.8285, 0.7626, 0.478], ["Al", 0.3192, 0.4155, 0.741], ["O", 0.8431, 0.3994, 0.5183], ["O", 0.826, 0.1554, 0.6615], ["O", 0.2071, 0.6507, 0.9611], ["Si", 0.6196, 0.5346, 0.573], ["O", 0.7071, 0.8917, 0.5691], ["O", 0.4339, 0.4714, 0.4783], ["O", 0.2278, 0.0104, 0.7932], ["O", 0.5222, 0.0327, 0.9365], ["Si", 0.8147, 0.8211, 0.6581], ["O", 0.1189, 0.6219, 0.4428], ["O", 0.3033, 0.4075, 0.8545], ["O", 0.6566, 0.0778, 0.5311], ["O", 0.5356, 0.2632, 0.763], ["Al", 0.6581, 0.5144, 0.8519], ["O", 0.4097, 0.9076, 0.5248], ["O", 0.7589, 0.4253, 0.7746], ["O", 0.0454, 0.0741, 0.5219], ["O", 0.557, 0.4764, 0.5376], ["O", 0.0072, 0.4799, 0.4769], ["O", 0.0043, 0.1926, 0.8163], ["O", 0.9796, 0.7385, 0.7404], ["Si", 0.3324, 0.2406, 0.512], ["Si", 0.8288, 0.1378, 0.7071], ["O", 0.1916, 0.5287, 0.9028], ["Al", 0.6603, 0.7679, 0.5902], ["Si", 0.8484, 0.7393, 0.7403], ["O", 0.3754, 0.3491, 0.5328], ["O", 0.7019, 0.1855, 0.4636], ["O", 0.6982, 0.937, 0.9078], ["O", 0.3325, 0.277, 0.4665], ["Si", 0.4084, 0.104, 0.9382], ["O", 0.2327, 0.3237, 0.92], ["Si", 0.2727, 0.8858, 0.7951], ["O", 0.9871, 0.8872, 0.4511], ["Al", 0.5539, 0.6609, 0.9252], ["O", 0.378, 0.8676, 0.7695], ["O", 0.1914, 0.9256, 0.5115], ["O", 0.8413, 0.2572, 0.7253], ["O", 0.9858, 0.4342, 0.7511], ["O", 0.5839, 0.7605, 0.8921], ["O", 0.2106, 0.6887, 0.7109], ["O", 0.3328, 0.8241, 0.9829], ["O", 0.2908, 0.7826, 0.9088], ["Si", 0.0745, 0.9482, 0.5328], ["O", 0.3702, 0.2975, 0.7172], ["O", 0.3856, 0.5472, 0.7306], ["Si", 0.2475, 0.116, 0.7665], ["O", 0.203, 0.2181, 0.5183], ["Si", 0.0396, 0.4856, 0.7878], ["Si", 0.7046, 0.812, 0.8925], ["O", 0.2135, 0.4677, 0.7143], ["O", 0.8407, 0.8649, 0.9785], ["Al", 0.4647, 0.5229, 0.6478], ["Al", 0.5017, 0.3488, 0.7997], ["O", 0.5184, 0.7862, 0.5919], ["O", 0.9292, 0.1221, 0.9525], ["O", 0.6196, 0.6606, 0.9698], ["Si", 0.8211, 0.3735, 0.563], ["O", 0.2985, 0.8626, 0.839], ["Al", 0.0928, 0.7076, 0.8134], ["O", 0.446, 0.3832, 0.6496], ["O", 0.0045, 0.3491, 0.8667], ["Si", 0.7104, 0.5463, 0.7717], ["Si", 0.3094, 0.7353, 0.9498], ["O", 0.7141, 0.0879, 0.6028], ["Si", 0.2107, 0.8545, 0.5941], ["O", 0.3767, 0.106, 0.7546], ["Si", 0.2253, 0.8049, 0.8707], ["O", 0.1276, 0.8868, 0.8843], ["Al", 0.2244, 0.2001, 0.8974], ["O", 0.3341, 0.906, 0.4539], ["Al", 0.4882, 0.2093, 0.8719], ["O", 0.9412, 0.8329, 0.6475], ["Si", 0.2738, 0.5791, 0.6999], ["Si", 0.0574, 0.08, 0.9487], ["O", 0.9099, 0.3713, 0.0009], ["Al", 0.6994, 0.0613, 0.4847], ["O", 0.9186, 0.0219, 0.612], ["O", 0.3041, 0.0371, 0.9508], ["O", 0.7867, 0.5013, 0.8741], ["Al", 0.441, 0.8906, 0.5771], ["Si", 0.8945, 0.8757, 0.4834], ["O", 0.5365, 0.5403, 0.6066], ["O", 0.6752, 0.649, 0.5632], ["Al", 0.5031, 0.0354, 0.5214], ["Si", 0.8093, 0.0562, 0.6328], ["Al", 0.1179, 0.769, 0.7354], ["O", 0.8995, 0.9781, 0.8252], ["O", 0.2298, 0.7491, 0.5694], ["O", 0.0472, 0.9461, 0.9476], ["Si", 0.3081, 0.875, 0.4976], ["O", 0.3577, 0.5657, 0.5398], ["Si", 0.2756, 0.4313, 0.8981], ["O", 0.5688, 0.4213, 0.9611], ["O", 0.497, 0.7257, 0.7329], ["O", 0.7376, 0.7543, 0.6308], ["O", 0.563, 0.9243, 0.7307], ["Al", 0.0225, 0.9378, 0.6294], ["O", 0.0414, 0.4988, 0.9604], ["O", 0.5452, 0.9937, 0.6576], ["O", 0.9701, 0.8755, 0.5216], ["O", 0.3626, 0.3966, 0.7879], ["O", 0.117, 0.386, 0.8062], ["O", 0.3383, 0.9711, 0.6802], ["O", 0.4269, 0.6738, 0.9475], ["O", 0.7965, 0.8045, 0.775], ["O", 0.0029, 0.2691, 0.4954], ["O", 0.7994, 0.7844, 0.7012], ["Si", 0.4317, 0.0531, 0.6663], ["O", 0.1002, 0.9265, 0.5776], ["Al", 0.6972, 0.7655, 0.8057], ["O", 0.8906, 0.3343, 0.9304], ["O", 0.2472, 0.2334, 0.7874], ["O", 0.363, 0.4133, 0.4137], ["Al", 0.9142, 0.1095, 0.8389], ["O", 0.4245, 0.2524, 0.8305], ["O", 0.8132, 0.98, 0.4801], ["O", 0.9438, 0.5114, 0.8175], ["Al", 0.8477, 0.2006, 0.9206], ["O", 0.1618, 0.8431, 0.6355], ["O", 0.4066, 0.1365, 0.5156], ["O", 0.5417, 0.319, 0.896], ["O", 0.1937, 0.2405, 0.8506], ["O", 0.1704, 0.8017, 0.7831], ["Al", 0.639, 0.9828, 0.695], ["O", 0.523, 0.0092, 0.5714], ["O", 0.5625, 0.0035, 0.4763], ["O", 0.3172, 0.9288, 0.5953], ["O", 0.55, 0.5699, 0.6836], ["Si", 0.6602, 0.0122, 0.5713], ["Al", 0.9304, 0.4692, 0.8622], ["O", 0.9679, 0.5693, 0.8961], ["O", 0.2175, 0.4515, 0.4707], ["O", 0.099, 0.0219, 0.6618], ["O", 0.5865, 0.5398, 0.7556], ["O", 0.1099, 0.5955, 0.7843], ["O", 0.3788, 0.1507, 0.6415], ["O", 0.9689, 0.767, 0.8276], ["Al", 0.832, 0.5926, 0.9103], ["O", 0.7238, 0.446, 0.5786], ["O", 0.7143, 0.0819, 0.7176]]}, "definitions": "The barrier for holes is the channel's valence edge less the insulator's, and that for electrons is the insulator's conduction edge less the channel's. By our own rule, the glass's valence edge passes over one filled level for every 20 anions, which in oxides usually puts it 0.2 to 0.7 eV under the highest, and with nitrogen can put it further. Its conduction edge passes over up to as many empty levels that are spread over fewer than ten atoms.", "run_times": ["r²SCAN and HSE06 on the channel's crystal in our DFT code (8 atoms): 52 s on 16 vCPUs (AMD EPYC).", "melt, quench and vibrations of the glass with PET-MAD, 6 runs (112 atoms): 2,626 to 3,510 s each on 4 vCPUs (AMD EPYC).", "r²SCAN relaxation of the glass in our DFT code, 6 runs (112 atoms): 91 to 248 s each on 16 vCPUs (AMD EPYC, Intel Xeon).", "levels of the glass in our DFT code, once with HSE06 and twice with dielectric-dependent PBE0, 6 runs (112 atoms): 170 to 353 s each on 16 vCPUs (AMD EPYC, Intel Xeon).", "melt and quench of the insulator on the channel with PET-MAD, 10 runs (282 atoms): 1,444 to 2,206 s each on 16 vCPUs (AMD EPYC).", "r²SCAN relaxation of the stack in our DFT code, 10 runs (282 atoms): 277 to 1,041 s each on 16 vCPUs (AMD EPYC, Intel Xeon)."]}